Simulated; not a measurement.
{"material": "amorphous Al₀.₈Si₀.₂O₀.₃₆N₀.₈₃ on InAlAs₂", "family": "amorphous insulators on silicon, germanium and other cubic channels", "design": {"channel": "InAlAs2", "host": "Al", "guest": "Si", "share": 0.2, "nitrogen": 0.7}, "what": "one periodic stack of amorphous Al₀.₈Si₀.₂O₀.₃₆N₀.₈₃ and InAlAs₂(001), with two interfaces", "formula": "Al93In24As40N77O34Si17", "method": "A stack is periodic, with two abrupt interfaces on InAlAs₂(001), and has no native oxide, interlayer, hydrogen or fixed charge. Both of the channel's faces end in Al and In. The insulator has just enough extra anions to take the electrons of the faces' cut bonds. The channel is an unstrained, ordered cell of eight atoms, and not a random alloy. The insulator was melted and quenched between the faces by the learned potential PET-MAD, with every mass set to 25 u, under restraints that keep the channel whole, its back bonds free of anions, the anions apart and the film unpolarised. Then r²SCAN relaxed it for up to about eight steps at one k-point, with the channel's inner planes held, and lined up the two sides by the potentials at their atoms. The insulator's edges are medians over 6 cells of the glass alone, which PET-MAD quenched and r²SCAN relaxed. They are from PBE0 with 1/ε∞ of exact exchange, in one snapshot of PET-MAD's zero-point and 300 K vibrations. The channel's edges are HSE06's at r²SCAN's lattice, with the valence edge raised as spin–orbit coupling raises r²SCAN's. The code is our DFT code, but for the channel's lattice and spin–orbit shift and the glass's ε∞, which are VASP's.", "check_against_measurements": {"summary": "This method failed its check, against internal photoemission from one group on 12 channels and photoemission from seven groups on silicon. Between channels, a change in the insulator's conduction edge over the channel's valence edge was 0.68 eV off (root mean square), where 0.5 was allowed and predicting no change gives 0.70. A change of insulator was 0.69 eV off for electrons, against 0.64, and 0.87 for holes, against 0.92. Without silica, both were about twice as far off as predicting no change. Against internal photoemission, the conduction edges of insulators other than silica lay 0.5 eV too low on silicon, on average, and 0.5 eV too high on germanium. Barriers for holes were 0.7 eV too high on average, and Al₂O₃'s and HfO₂'s on silicon 0.9 to 2.3 eV too high. Nine of the alloy channels weren't compared, SiGe among them. The channel's gap, which the barrier for electrons subtracts, is unchecked, as are the density, the permittivity and the bonds.", "properties": {}}, "caveats": ["The potential feels no long-range field, and it sets where the ions near the interface end up, and so the interface's dipole. Melting eight pairs again in r²SCAN moved their mean barriers by up to 0.7 eV, and the standard errors leave that out.", "A stack has a gap if r²SCAN gives it over 0.3 eV at its one k-point. The others are averaged in, and the mean is unsound if they are the majority.", "By our own rule, a cell is partly crystallised if its cations' strongest Bragg peak is over half a perfect crystal's. Glassy ones have 0.15 to 0.4 of it, and some lie between.", "The hybrid's gaps of these glasses can miss those of real films by about 2 eV either way. Silica's is 9.9 eV against a measured 8.9 (Afanas'ev and Stesmans, 2000)."], "this_stack": {"electron_barrier_ev": 2.233, "hole_barrier_ev": 0.969, "r2scan_gap_at_one_k_point_ev": 0.76}, "mean_of_all_stacks": {"electron_barrier_ev": 1.475, "hole_barrier_ev": 1.726, "percent_with_a_gap": 90.0}, "partly_crystallised": false, "strongest_bragg_peak_of_the_cations": 0.171, "mean_atom_of_the_channel_faces": {"bonds_to_insulator_anions": 1.938, "bonds_to_insulator_cations": 0.438, "bonds_along_the_face": 0.0, "share_with_under_four_bonds": 0.188}, "largest_force_left_ev_angstrom": 0.117, "quench_ps": 13.8, "structure_from_learned_potential": {"lattice_angstrom": [[11.771, 0.0, 0.0], [0.0, 11.771, 0.0], [0.0, 0.0, 33.541]], "sites_fractional": [["Al", 0.9696, 0.0087, 0.4324], ["In", 0.2126, 0.1956, 0.4484], ["Al", 0.0345, 0.468, 0.4475], ["In", 0.2968, 0.8119, 0.4485], ["Al", 0.5119, 0.0029, 0.4434], ["In", 0.6862, 0.2317, 0.4304], ["Al", 0.5194, 0.5739, 0.4401], ["In", 0.7649, 0.7606, 0.4333], ["As", 0.1306, 0.3582, 0.396], ["As", 0.3833, 0.1224, 0.4014], ["As", 0.1155, 0.8793, 0.4014], ["As", 0.3777, 0.6562, 0.3956], ["As", 0.5948, 0.399, 0.3923], ["As", 0.8632, 0.1422, 0.391], ["As", 0.6158, 0.8807, 0.3933], ["As", 0.9064, 0.614, 0.4017], ["Al", 0.0007, 0.2544, 0.3509], ["In", 0.2495, 0.9996, 0.3527], ["Al", 0.0062, 0.7467, 0.3543], ["In", 0.2534, 0.5023, 0.3529], ["Al", 0.4947, 0.2547, 0.352], ["In", 0.7482, 0.0005, 0.3483], ["Al", 0.503, 0.7558, 0.3496], ["In", 0.7581, 0.5032, 0.3529], ["As", 0.1142, 0.125, 0.3071], ["As", 0.3858, 0.375, 0.3071], ["As", 0.1142, 0.625, 0.3071], ["As", 0.3858, 0.875, 0.3071], ["As", 0.6142, 0.125, 0.3071], ["As", 0.8858, 0.375, 0.3071], ["As", 0.6142, 0.625, 0.3071], ["As", 0.8858, 0.875, 0.3071], ["Al", 0.0, 0.0, 0.2632], ["In", 0.25, 0.25, 0.2632], ["Al", 0.0, 0.5, 0.2632], ["In", 0.25, 0.75, 0.2632], ["Al", 0.5, 0.0, 0.2632], ["In", 0.75, 0.25, 0.2632], ["Al", 0.5, 0.5, 0.2632], ["In", 0.75, 0.75, 0.2632], ["As", 0.1142, 0.375, 0.2193], ["As", 0.3858, 0.125, 0.2193], ["As", 0.1142, 0.875, 0.2193], ["As", 0.3858, 0.625, 0.2193], ["As", 0.6142, 0.375, 0.2193], ["As", 0.8858, 0.125, 0.2193], ["As", 0.6142, 0.875, 0.2193], ["As", 0.8858, 0.625, 0.2193], ["Al", 0.0, 0.25, 0.1755], ["In", 0.25, 0.0, 0.1755], ["Al", 0.0, 0.75, 0.1755], ["In", 0.25, 0.5, 0.1755], ["Al", 0.5, 0.25, 0.1755], ["In", 0.75, 0.0, 0.1755], ["Al", 0.5, 0.75, 0.1755], ["In", 0.75, 0.5, 0.1755], ["As", 0.1142, 0.125, 0.1316], ["As", 0.3858, 0.375, 0.1316], ["As", 0.1142, 0.625, 0.1316], ["As", 0.3858, 0.875, 0.1316], ["As", 0.6142, 0.125, 0.1316], ["As", 0.8858, 0.375, 0.1316], ["As", 0.6142, 0.625, 0.1316], ["As", 0.8858, 0.875, 0.1316], ["Al", 0.0107, 0.9943, 0.0875], ["In", 0.2581, 0.2419, 0.0852], ["Al", 0.0078, 0.4902, 0.0905], ["In", 0.2557, 0.7452, 0.0845], ["Al", 0.5028, 0.9944, 0.0846], ["In", 0.7614, 0.2421, 0.0909], ["Al", 0.4952, 0.5038, 0.0887], ["In", 0.7394, 0.7622, 0.0896], ["As", 0.1081, 0.3639, 0.0422], ["As", 0.4112, 0.126, 0.0368], ["As", 0.1274, 0.8832, 0.0378], ["As", 0.4046, 0.6312, 0.0381], ["As", 0.6257, 0.3763, 0.0544], ["As", 0.9066, 0.132, 0.0462], ["As", 0.6221, 0.8667, 0.0322], ["As", 0.8912, 0.631, 0.0585], ["Al", 0.0134, 0.2307, 0.9896], ["In", 0.2811, 0.0106, 0.9866], ["Al", 0.9884, 0.7452, 0.0109], ["In", 0.2701, 0.479, 0.0116], ["Al", 0.5722, 0.2494, 0.0019], ["In", 0.7695, 0.0153, 0.0041], ["Al", 0.5823, 0.7163, 0.9745], ["In", 0.7491, 0.5198, 0.0158], ["Al", 0.1939, 0.5325, 0.9204], ["N", 0.7337, 0.1291, 0.7506], ["Si", 0.7292, 0.987, 0.6353], ["N", 0.9337, 0.7079, 0.9633], ["O", 0.2671, 0.4423, 0.6194], ["Al", 0.6127, 0.9026, 0.7165], ["N", 0.2955, 0.1346, 0.6774], ["Al", 0.5122, 0.5853, 0.5812], ["N", 0.0935, 0.3934, 0.5694], ["Al", 0.6717, 0.6069, 0.5139], ["O", 0.8085, 0.539, 0.4974], ["N", 0.0389, 0.8161, 0.7044], ["Al", 0.2399, 0.3313, 0.8633], ["Al", 0.6699, 0.8084, 0.5626], ["O", 0.4995, 0.9901, 0.736], ["N", 0.7076, 0.3823, 0.9174], ["Si", 0.0519, 0.5159, 0.865], ["N", 0.3993, 0.8681, 0.7907], ["Al", 0.115, 0.9555, 0.7658], ["Al", 0.3975, 0.3681, 0.6403], ["Al", 0.5489, 0.122, 0.7628], ["Al", 0.0518, 0.0184, 0.9509], ["Al", 0.3552, 0.1432, 0.6278], ["N", 0.3454, 0.2716, 0.9007], ["Al", 0.1374, 0.3539, 0.7686], ["N", 0.3716, 0.1249, 0.7707], ["O", 0.5686, 0.8031, 0.9309], ["Al", 0.9792, 0.9601, 0.6945], ["Al", 0.3744, 0.9769, 0.5295], ["N", 0.2588, 0.0779, 0.5211], ["O", 0.8172, 0.0258, 0.8226], ["Si", 0.8904, 0.3506, 0.8143], ["Al", 0.1662, 0.7451, 0.6783], ["Al", 0.1458, 0.1987, 0.6813], ["N", 0.4674, 0.8891, 0.8668], ["Al", 0.9721, 0.8543, 0.4959], ["Al", 0.2218, 0.9921, 0.6796], ["N", 0.9235, 0.2361, 0.9389], ["Al", 0.5463, 0.9218, 0.8174], ["Al", 0.7891, 0.9217, 0.8588], ["Al", 0.1368, 0.6649, 0.5175], ["Si", 0.1857, 0.3344, 0.6031], ["O", 0.2224, 0.3021, 0.5001], ["N", 0.6343, 0.4917, 0.8403], ["N", 0.5712, 0.2289, 0.8712], ["Al", 0.5871, 0.6216, 0.7302], ["N", 0.9665, 0.0242, 0.7473], ["N", 0.6848, 0.8673, 0.6126], ["Al", 0.2261, 0.587, 0.6042], ["O", 0.6056, 0.5016, 0.6949], ["Al", 0.6745, 0.3543, 0.8632], ["Si", 0.3714, 0.9809, 0.7572], ["N", 0.4877, 0.0887, 0.9241], ["N", 0.4928, 0.2167, 0.634], ["Al", 0.5947, 0.2117, 0.9268], ["O", 0.1167, 0.2881, 0.6414], ["N", 0.26, 0.4181, 0.9524], ["Al", 0.8921, 0.6237, 0.5318], ["Al", 0.4787, 0.9336, 0.9216], ["Al", 0.3168, 0.9553, 0.8726], ["Si", 0.2702, 0.139, 0.8089], ["Al", 0.9418, 0.3701, 0.5813], ["N", 0.2351, 0.8681, 0.6431], ["Al", 0.0478, 0.1591, 0.7669], ["Al", 0.6017, 0.7606, 0.6417], ["Al", 0.368, 0.7304, 0.5454], ["O", 0.446, 0.2662, 0.5081], ["N", 0.7117, 0.111, 0.6061], ["N", 0.4467, 0.7729, 0.6335], ["N", 0.2907, 0.2402, 0.5888], ["Al", 0.9347, 0.6054, 0.7942], ["Si", 0.6117, 0.376, 0.5796], ["Al", 0.3342, 0.2298, 0.721], ["Al", 0.3149, 0.5228, 0.7262], ["Al", 0.5576, 0.1665, 0.5139], ["O", 0.671, 0.8941, 0.5163], ["N", 0.4929, 0.4988, 0.907], ["O", 0.1268, 0.2747, 0.895], ["Al", 0.5161, 0.4057, 0.7282], ["O", 0.8433, 0.3233, 0.5433], ["Al", 0.3091, 0.2229, 0.5339], ["N", 0.439, 0.4934, 0.4767], ["Al", 0.7487, 0.0033, 0.4895], ["O", 0.8971, 0.5246, 0.5764], ["O", 0.0482, 0.166, 0.535], ["O", 0.2804, 0.6774, 0.809], ["N", 0.118, 0.8063, 0.7806], ["N", 0.62, 0.6776, 0.4667], ["O", 0.5883, 0.0661, 0.8117], ["N", 0.646, 0.0163, 0.6777], ["O", 0.7446, 0.055, 0.8892], ["Al", 0.6244, 0.4824, 0.6453], ["Al", 0.8163, 0.392, 0.4977], ["Al", 0.5781, 0.7739, 0.8752], ["Al", 0.1661, 0.8561, 0.5901], ["N", 0.0914, 0.8829, 0.9312], ["Al", 0.994, 0.0766, 0.6236], ["O", 0.359, 0.6077, 0.5767], ["O", 0.6763, 0.3468, 0.482], ["Al", 0.7868, 0.189, 0.5609], ["N", 0.7242, 0.3861, 0.6149], ["Al", 0.995, 0.3371, 0.9045], ["O", 0.0796, 0.946, 0.5062], ["Al", 0.9393, 0.8361, 0.9312], ["N", 0.4384, 0.9061, 0.4806], ["Al", 0.962, 0.1958, 0.4947], ["O", 0.9697, 0.3993, 0.8565], ["Al", 0.576, 0.168, 0.6768], ["O", 0.2378, 0.2768, 0.8152], ["N", 0.6047, 0.4867, 0.544], ["O", 0.8284, 0.1171, 0.5141], ["Al", 0.8168, 0.0077, 0.7709], ["O", 0.8662, 0.8335, 0.8877], ["N", 0.225, 0.4766, 0.7672], ["N", 0.9958, 0.2962, 0.7859], ["Si", 0.3657, 0.8789, 0.6165], ["N", 0.2838, 0.699, 0.4991], ["N", 0.713, 0.8898, 0.7571], ["Si", 0.7766, 0.2517, 0.6323], ["Al", 0.2755, 0.5246, 0.8141], ["O", 0.458, 0.5495, 0.7447], ["N", 0.5308, 0.7275, 0.5448], ["N", 0.198, 0.4856, 0.8642], ["Al", 0.1066, 0.3861, 0.5154], ["Si", 0.5048, 0.5264, 0.8568], ["N", 0.6432, 0.6203, 0.6208], ["Al", 0.8237, 0.107, 0.9302], ["Si", 0.4377, 0.1657, 0.8821], ["N", 0.6248, 0.2461, 0.5559], ["N", 0.143, 0.5208, 0.4872], ["Si", 0.1194, 0.0463, 0.538], ["N", 0.3727, 0.3862, 0.6974], ["Al", 0.5542, 0.8019, 0.4958], ["Si", 0.0045, 0.7523, 0.7496], ["O", 0.0387, 0.1249, 0.4563], ["Si", 0.6988, 0.5042, 0.7934], ["O", 0.2179, 0.6774, 0.9315], ["Al", 0.4036, 0.3893, 0.93], ["N", 0.6745, 0.8277, 0.8348], ["O", 0.4174, 0.0079, 0.6183], ["N", 0.1412, 0.1429, 0.967], ["N", 0.7864, 0.2722, 0.8371], ["N", 0.5068, 0.4396, 0.6103], ["Al", 0.7098, 0.1354, 0.8409], ["N", 0.0294, 0.6316, 0.8391], ["N", 0.646, 0.4007, 0.7626], ["N", 0.7626, 0.6881, 0.5507], ["N", 0.9036, 0.2257, 0.608], ["N", 0.1478, 0.0717, 0.7988], ["Al", 0.4147, 0.7414, 0.6849], ["N", 0.8643, 0.0074, 0.6576], ["N", 0.737, 0.2395, 0.6802], ["N", 0.3382, 0.0951, 0.8525], ["N", 0.0798, 0.0592, 0.6704], ["N", 0.8425, 0.4825, 0.8001], ["N", 0.2912, 0.6912, 0.7133], ["N", 0.524, 0.3379, 0.9605], ["Si", 0.2121, 0.8123, 0.9182], ["N", 0.6767, 0.6422, 0.7739], ["N", 0.9674, 0.3555, 0.4817], ["Al", 0.7614, 0.5778, 0.59], ["Al", 0.558, 0.1341, 0.592], ["N", 0.6233, 0.0928, 0.4697], ["N", 0.8972, 0.9876, 0.9556], ["N", 0.6343, 0.5749, 0.9699], ["O", 0.4943, 0.0648, 0.5471], ["N", 0.8866, 0.7572, 0.7831], ["N", 0.864, 0.919, 0.4635], ["Al", 0.6981, 0.2769, 0.7361], ["N", 0.234, 0.8199, 0.8658], ["Si", 0.6012, 0.4619, 0.939], ["O", 0.4825, 0.6703, 0.8545], ["Al", 0.2989, 0.5498, 0.4807], ["N", 0.7043, 0.1817, 0.9689], ["Al", 0.2688, 0.7793, 0.7593], ["O", 0.0169, 0.6153, 0.7498], ["Al", 0.2193, 0.2562, 0.936], ["Al", 0.8002, 0.3246, 0.9556], ["Al", 0.7781, 0.0944, 0.6982], ["O", 0.1609, 0.633, 0.6462], ["N", 0.1642, 0.2395, 0.7332], ["Al", 0.1367, 0.7406, 0.8294], ["N", 0.0816, 0.9903, 0.5841], ["N", 0.5328, 0.2356, 0.7245], ["Al", 0.9336, 0.5563, 0.9531], ["N", 0.9942, 0.7124, 0.5089], ["N", 0.0346, 0.4974, 0.9173], ["Al", 0.3731, 0.7719, 0.8367], ["N", 0.8741, 0.4386, 0.9813], ["N", 0.5673, 0.7552, 0.6995], ["Al", 0.533, 0.3955, 0.5017], ["N", 0.3215, 0.9101, 0.9328], ["N", 0.255, 0.9338, 0.7316], ["N", 0.3202, 0.8677, 0.5667], ["O", 0.1565, 0.6993, 0.5708], ["Si", 0.7422, 0.7707, 0.7845], ["O", 0.402, 0.4696, 0.8327]]}, "structure_after_r2scan": {"lattice_angstrom": [[11.771, 0.0, 0.0], [0.0, 11.771, 0.0], [0.0, 0.0, 33.541]], "sites_fractional": [["Al", 0.9605, 0.003, 0.4326], ["In", 0.2034, 0.1814, 0.4514], ["Al", 0.0227, 0.4611, 0.4474], ["In", 0.2863, 0.8026, 0.4478], ["Al", 0.5015, 0.9963, 0.4423], ["In", 0.6775, 0.2246, 0.4302], ["Al", 0.5094, 0.5676, 0.4388], ["In", 0.7561, 0.753, 0.4346], ["As", 0.1261, 0.3509, 0.3972], ["As", 0.3769, 0.1225, 0.4014], ["As", 0.1098, 0.8767, 0.401], ["As", 0.3716, 0.6541, 0.3934], ["As", 0.591, 0.3957, 0.3917], ["As", 0.8571, 0.1398, 0.3911], ["As", 0.6111, 0.8757, 0.3933], ["As", 0.9009, 0.6114, 0.4017], ["Al", 0.9976, 0.2518, 0.3512], ["In", 0.2473, 0.9976, 0.3529], ["Al", 0.0027, 0.7441, 0.3542], ["In", 0.2476, 0.4958, 0.3538], ["Al", 0.4915, 0.2518, 0.3517], ["In", 0.7444, 0.9966, 0.3487], ["Al", 0.5002, 0.753, 0.3492], ["In", 0.7554, 0.4999, 0.3532], ["As", 0.1142, 0.125, 0.3071], ["As", 0.3858, 0.375, 0.3071], ["As", 0.1142, 0.625, 0.3071], ["As", 0.3858, 0.875, 0.3071], ["As", 0.6142, 0.125, 0.3071], ["As", 0.8858, 0.375, 0.3071], ["As", 0.6142, 0.625, 0.3071], ["As", 0.8858, 0.875, 0.3071], ["Al", 0.0, 0.0, 0.2632], ["In", 0.25, 0.25, 0.2632], ["Al", 0.0, 0.5, 0.2632], ["In", 0.25, 0.75, 0.2632], ["Al", 0.5, 0.0, 0.2632], ["In", 0.75, 0.25, 0.2632], ["Al", 0.5, 0.5, 0.2632], ["In", 0.75, 0.75, 0.2632], ["As", 0.1142, 0.375, 0.2193], ["As", 0.3858, 0.125, 0.2193], ["As", 0.1142, 0.875, 0.2193], ["As", 0.3858, 0.625, 0.2193], ["As", 0.6142, 0.375, 0.2193], ["As", 0.8858, 0.125, 0.2193], ["As", 0.6142, 0.875, 0.2193], ["As", 0.8858, 0.625, 0.2193], ["Al", 0.0, 0.25, 0.1755], ["In", 0.25, 0.0, 0.1755], ["Al", 0.0, 0.75, 0.1755], ["In", 0.25, 0.5, 0.1755], ["Al", 0.5, 0.25, 0.1755], ["In", 0.75, 0.0, 0.1755], ["Al", 0.5, 0.75, 0.1755], ["In", 0.75, 0.5, 0.1755], ["As", 0.1142, 0.125, 0.1316], ["As", 0.3858, 0.375, 0.1316], ["As", 0.1142, 0.625, 0.1316], ["As", 0.3858, 0.875, 0.1316], ["As", 0.6142, 0.125, 0.1316], ["As", 0.8858, 0.375, 0.1316], ["As", 0.6142, 0.625, 0.1316], ["As", 0.8858, 0.875, 0.1316], ["Al", 0.01, 0.9939, 0.0866], ["In", 0.2573, 0.2425, 0.0844], ["Al", 0.0063, 0.4907, 0.0898], ["In", 0.255, 0.7452, 0.0839], ["Al", 0.5019, 0.9939, 0.0839], ["In", 0.7606, 0.2426, 0.0906], ["Al", 0.4957, 0.5028, 0.0877], ["In", 0.7391, 0.7624, 0.0891], ["As", 0.1029, 0.3601, 0.0412], ["As", 0.4076, 0.1241, 0.0358], ["As", 0.1255, 0.8805, 0.0366], ["As", 0.4022, 0.6293, 0.0362], ["As", 0.6217, 0.3716, 0.0532], ["As", 0.9049, 0.132, 0.0454], ["As", 0.6168, 0.8622, 0.0313], ["As", 0.8868, 0.6283, 0.0574], ["Al", 0.007, 0.2265, 0.9873], ["In", 0.2799, 0.0085, 0.9835], ["Al", 0.9873, 0.7403, 0.0094], ["In", 0.2639, 0.4773, 0.0093], ["Al", 0.5682, 0.2445, 0.0004], ["In", 0.7666, 0.0104, 0.0042], ["Al", 0.5708, 0.7075, 0.9736], ["In", 0.7452, 0.5154, 0.0142], ["Al", 0.1858, 0.5242, 0.9186], ["N", 0.7176, 0.1201, 0.7494], ["Si", 0.715, 0.9788, 0.6343], ["N", 0.9291, 0.7, 0.9626], ["O", 0.2555, 0.433, 0.6177], ["Al", 0.5987, 0.8944, 0.7159], ["N", 0.2821, 0.1258, 0.6764], ["Al", 0.4989, 0.5761, 0.5804], ["N", 0.0783, 0.3859, 0.5693], ["Al", 0.6558, 0.6006, 0.5145], ["O", 0.7923, 0.5321, 0.4972], ["N", 0.0228, 0.8064, 0.7024], ["Al", 0.231, 0.3245, 0.8618], ["Al", 0.6553, 0.8025, 0.5616], ["O", 0.4851, 0.9822, 0.7343], ["N", 0.7026, 0.3788, 0.9162], ["Si", 0.0423, 0.5084, 0.8634], ["N", 0.3873, 0.8599, 0.7894], ["Al", 0.1023, 0.9469, 0.7654], ["Al", 0.3866, 0.3611, 0.6404], ["Al", 0.536, 0.1128, 0.762], ["Al", 0.0459, 0.0105, 0.9505], ["Al", 0.3413, 0.1348, 0.6271], ["N", 0.3369, 0.265, 0.8991], ["Al", 0.1259, 0.345, 0.7676], ["N", 0.3582, 0.1157, 0.7697], ["O", 0.5578, 0.7945, 0.9298], ["Al", 0.9657, 0.9525, 0.6942], ["Al", 0.3609, 0.9703, 0.5282], ["N", 0.2445, 0.0715, 0.5179], ["O", 0.8031, 0.0175, 0.822], ["Si", 0.8794, 0.3428, 0.8133], ["Al", 0.1501, 0.736, 0.6769], ["Al", 0.1331, 0.1902, 0.6808], ["N", 0.4571, 0.8802, 0.8653], ["Al", 0.9581, 0.8469, 0.4959], ["Al", 0.2077, 0.984, 0.6789], ["N", 0.9159, 0.229, 0.9377], ["Al", 0.537, 0.9122, 0.8157], ["Al", 0.7771, 0.9137, 0.8583], ["Al", 0.1231, 0.6571, 0.5164], ["Si", 0.1715, 0.3258, 0.6027], ["O", 0.2107, 0.2973, 0.5005], ["N", 0.6236, 0.483, 0.839], ["N", 0.5635, 0.2192, 0.8706], ["Al", 0.5734, 0.614, 0.7292], ["N", 0.9542, 0.015, 0.747], ["N", 0.671, 0.8584, 0.6118], ["Al", 0.213, 0.5778, 0.6029], ["O", 0.5905, 0.4951, 0.6933], ["Al", 0.666, 0.3472, 0.8626], ["Si", 0.3581, 0.9726, 0.7563], ["N", 0.4767, 0.0802, 0.9236], ["N", 0.479, 0.2092, 0.6326], ["Al", 0.5865, 0.2002, 0.9259], ["O", 0.1034, 0.2813, 0.6413], ["N", 0.2519, 0.4103, 0.9509], ["Al", 0.8777, 0.6163, 0.5306], ["Al", 0.4686, 0.925, 0.9198], ["Al", 0.3071, 0.9463, 0.8709], ["Si", 0.2584, 0.1301, 0.8083], ["Al", 0.9265, 0.3636, 0.5817], ["N", 0.2197, 0.8606, 0.6417], ["Al", 0.0366, 0.1508, 0.7664], ["Al", 0.5864, 0.7533, 0.6412], ["Al", 0.3547, 0.7227, 0.5445], ["O", 0.4325, 0.2592, 0.5068], ["N", 0.698, 0.1008, 0.6043], ["N", 0.4312, 0.7644, 0.6322], ["N", 0.2732, 0.2283, 0.5878], ["Al", 0.9217, 0.5968, 0.7926], ["Si", 0.5982, 0.3692, 0.5786], ["Al", 0.3233, 0.22, 0.7205], ["Al", 0.301, 0.5144, 0.7252], ["Al", 0.5446, 0.1605, 0.5129], ["O", 0.6581, 0.8871, 0.5148], ["N", 0.4848, 0.4909, 0.9059], ["O", 0.1184, 0.2677, 0.8936], ["Al", 0.5021, 0.399, 0.727], ["O", 0.8306, 0.3165, 0.5427], ["Al", 0.2965, 0.2157, 0.5336], ["N", 0.4255, 0.484, 0.4733], ["Al", 0.7363, 0.9968, 0.4888], ["O", 0.884, 0.52, 0.576], ["O", 0.0358, 0.1589, 0.5335], ["O", 0.2692, 0.6698, 0.8071], ["N", 0.1057, 0.797, 0.7789], ["N", 0.6082, 0.6708, 0.4659], ["O", 0.5752, 0.0577, 0.8109], ["N", 0.6315, 0.0077, 0.6764], ["O", 0.7351, 0.047, 0.8894], ["Al", 0.6119, 0.4752, 0.6441], ["Al", 0.8026, 0.3856, 0.4975], ["Al", 0.5662, 0.7649, 0.8739], ["Al", 0.1514, 0.8473, 0.5889], ["N", 0.0837, 0.8754, 0.9302], ["Al", 0.9786, 0.0678, 0.6232], ["O", 0.3454, 0.5988, 0.5749], ["O", 0.6633, 0.3398, 0.4808], ["Al", 0.7726, 0.1827, 0.5605], ["N", 0.7098, 0.3759, 0.6143], ["Al", 0.9861, 0.3292, 0.9026], ["O", 0.0667, 0.939, 0.5042], ["Al", 0.9319, 0.8287, 0.9301], ["N", 0.4257, 0.8995, 0.4789], ["Al", 0.9479, 0.1902, 0.4941], ["O", 0.9606, 0.3917, 0.8548], ["Al", 0.5597, 0.1584, 0.676], ["O", 0.2272, 0.2679, 0.8141], ["N", 0.5855, 0.4781, 0.5421], ["O", 0.8152, 0.1111, 0.5131], ["Al", 0.8027, 0.0003, 0.7704], ["O", 0.8575, 0.8278, 0.887], ["N", 0.2122, 0.4683, 0.7661], ["N", 0.9837, 0.2881, 0.7844], ["Si", 0.3505, 0.8713, 0.6154], ["N", 0.2716, 0.6896, 0.4978], ["N", 0.6973, 0.8815, 0.757], ["Si", 0.7624, 0.2442, 0.6321], ["Al", 0.2659, 0.5168, 0.8125], ["O", 0.4441, 0.5427, 0.7434], ["N", 0.5183, 0.72, 0.5434], ["N", 0.1884, 0.4785, 0.8625], ["Al", 0.0925, 0.3781, 0.5155], ["Si", 0.4946, 0.5181, 0.8557], ["N", 0.6299, 0.6139, 0.6195], ["Al", 0.8167, 0.0995, 0.9296], ["Si", 0.428, 0.1577, 0.8812], ["N", 0.6113, 0.2394, 0.555], ["N", 0.1295, 0.5125, 0.4869], ["Si", 0.1055, 0.0387, 0.5367], ["N", 0.3595, 0.3795, 0.6963], ["Al", 0.541, 0.7947, 0.4947], ["Si", 0.9916, 0.7434, 0.7481], ["O", 0.0273, 0.1204, 0.4557], ["Si", 0.6866, 0.4949, 0.7919], ["O", 0.2102, 0.669, 0.9301], ["Al", 0.3962, 0.3813, 0.9288], ["N", 0.6639, 0.8177, 0.8341], ["O", 0.4027, 0.9997, 0.617], ["N", 0.1346, 0.137, 0.9656], ["N", 0.7764, 0.2637, 0.8364], ["N", 0.4938, 0.4327, 0.6094], ["Al", 0.6968, 0.1282, 0.841], ["N", 0.0187, 0.6224, 0.8367], ["N", 0.6325, 0.3925, 0.7608], ["N", 0.7503, 0.684, 0.5498], ["N", 0.8886, 0.2181, 0.6075], ["N", 0.1358, 0.0622, 0.7986], ["Al", 0.3998, 0.7339, 0.684], ["N", 0.8499, 0.9995, 0.6567], ["N", 0.7213, 0.2293, 0.6794], ["N", 0.3283, 0.0867, 0.8517], ["N", 0.0661, 0.0511, 0.6693], ["N", 0.8301, 0.4738, 0.7986], ["N", 0.276, 0.6823, 0.7115], ["N", 0.5174, 0.3303, 0.959], ["Si", 0.2033, 0.8041, 0.9168], ["N", 0.6635, 0.6335, 0.7727], ["N", 0.9536, 0.3493, 0.4805], ["Al", 0.7562, 0.5846, 0.5918], ["Al", 0.5453, 0.1276, 0.5909], ["N", 0.6117, 0.0863, 0.4686], ["N", 0.8914, 0.9809, 0.9553], ["N", 0.6276, 0.5683, 0.9685], ["O", 0.4797, 0.059, 0.5457], ["N", 0.8734, 0.7483, 0.781], ["N", 0.8522, 0.9129, 0.4625], ["Al", 0.6817, 0.2677, 0.735], ["N", 0.2239, 0.811, 0.8644], ["Si", 0.594, 0.4547, 0.9377], ["O", 0.4708, 0.6616, 0.8532], ["Al", 0.286, 0.5392, 0.4804], ["N", 0.6975, 0.1757, 0.9678], ["Al", 0.2563, 0.7709, 0.7579], ["O", 0.0029, 0.6063, 0.7477], ["Al", 0.2112, 0.2498, 0.9343], ["Al", 0.793, 0.3186, 0.9544], ["Al", 0.7627, 0.0845, 0.6975], ["O", 0.1451, 0.6251, 0.6442], ["N", 0.1527, 0.2298, 0.7326], ["Al", 0.1261, 0.7313, 0.8276], ["N", 0.0658, 0.9811, 0.5822], ["N", 0.5158, 0.2269, 0.7234], ["Al", 0.9285, 0.548, 0.9524], ["N", 0.9802, 0.7038, 0.5068], ["N", 0.0261, 0.4899, 0.9156], ["Al", 0.3624, 0.7633, 0.8351], ["N", 0.8704, 0.4298, 0.9808], ["N", 0.5526, 0.7481, 0.6984], ["Al", 0.5187, 0.3885, 0.5002], ["N", 0.3128, 0.9016, 0.9312], ["N", 0.2423, 0.9249, 0.7304], ["N", 0.3058, 0.8609, 0.5651], ["O", 0.1433, 0.6916, 0.5692], ["Si", 0.7298, 0.7615, 0.7836], ["O", 0.3915, 0.4611, 0.8316]]}, "definitions": "The barrier for holes is the channel's valence edge less the insulator's, and that for electrons is the insulator's conduction edge less the channel's. By our own rule, the glass's valence edge passes over one filled level for every 20 anions, which in oxides usually puts it 0.2 to 0.7 eV under the highest, and with nitrogen can put it further. Its conduction edge passes over up to as many empty levels that are spread over fewer than ten atoms.", "run_times": ["r²SCAN and HSE06 on the channel's crystal in our DFT code (8 atoms): 322 s on 16 vCPUs (Intel Xeon).", "melt, quench and vibrations of the glass with PET-MAD, 6 runs (131 atoms): 1,709 to 1,812 s each on 4 vCPUs (Intel Xeon).", "r²SCAN relaxation of the glass in our DFT code, 6 runs (131 atoms): 104 to 210 s each on 16 vCPUs (AMD EPYC, Intel Xeon).", "levels of the glass in our DFT code, once with HSE06 and twice with dielectric-dependent PBE0, 6 runs (131 atoms): 132 to 283 s each on 16 vCPUs (AMD EPYC).", "melt and quench of the insulator on the channel with PET-MAD, 10 runs (285 atoms): 717 to 1,866 s each on 16 vCPUs (AMD EPYC, Intel Xeon).", "r²SCAN relaxation of the stack in our DFT code, 10 runs (285 atoms): 189 to 485 s each on 16 vCPUs (AMD EPYC, Intel Xeon)."]}